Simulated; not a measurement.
{"formula": "GaAl3O6", "space_group": "P-1", "property": "orbital make-up of the electronic states", "method": {"name": "r²SCAN, with Löwdin's projections of the states", "program": "our DFT code", "known_error": "In our tests on 61 crystals, our DFT code and VASP agreed within 0.05 eV on a centre and 1 point on a share nine times in ten, but another choice of orbitals often changes a share by 10 to 60% of itself, and typically moves a centre by 0.1 eV, or by 0.3 for an early metal's d and 0.7 for a metal's p."}, "notes": ["Our DFT code projects the states on free atoms' orbitals, made orthogonal by Löwdin's method, and our own script averages over energy, so counts and shares are approximate.", "A shell's centre is the mean energy of the middle 80% of its filled states, over all its element's atoms, and its marks are the means around their 10% and 90% points. Its count includes its share of the bonds, so a formally empty shell has one too.", "What a shell has below the lowest energy that is counted, as in the 2s bands of N, O and F, is left out, so its count can be short.", "Energies are from the valence-band top, and states are counted down to −12 eV, or −17 for Ga 4s. A shell may have gaps between its marks, so its centre is a mean and needn't be a level. Weight in a distant band can pull a mark far out, and the centre too.", "The shares of the highest filled and the lowest empty state are means over any states that are degenerate with them. Those within 0.3 eV can differ, since a flatter band nearby can outweigh that state.", "The remaining notes are on the crystal's structure and ground state.", "The gap in r²SCAN is typically 20 to 30% too narrow, by our tests."], "caution": "Some of these results are doubtful; see the notes after them.", "values": {"filled_shells": {"Ga 4s": {"electrons_per_atom": 0.5, "centre_eV": -5.97, "lower_mark_eV": -6.8, "upper_mark_eV": -3.4}, "Ga 4p": {"electrons_per_atom": 0.8, "centre_eV": -3.82, "lower_mark_eV": -5.8, "upper_mark_eV": -1.9}, "Al 3p": {"electrons_per_atom": 0.7, "centre_eV": -3.88, "lower_mark_eV": -5.8, "upper_mark_eV": -2.0}, "O 2p": {"electrons_per_atom": 5.1, "centre_eV": -2.83, "lower_mark_eV": -5.7, "upper_mark_eV": -0.8}}, "shares_within_0.3_eV_of_the_valence_band_top_percent": {"O 2p": 97, "Al 3p": 1, "the rest": 2}, "shares_within_0.3_eV_of_the_conduction_band_bottom_percent": {"Ga 4s": 26, "O 2p": 7, "Al 3p": 4, "Ga 4p": 2, "the rest": 61}, "shares_of_the_highest_filled_state_percent": {"O 2p": 97, "Al 3p": 1, "the rest": 1}, "shares_of_the_lowest_empty_state_percent": {"Ga 4s": 27, "O 2p": 5, "Ga 4p": 1, "Al 3p": 1, "the rest": 66}}, "structure": {"cell": {"a": 5.67, "b": 5.864, "c": 6.13, "alpha": 76.17, "beta": 76.28, "gamma": 89.99}, "sites": [["Ga", "2i", 0.2041, 0.2051, 0.181], ["Al", "2i", 0.2035, 0.7043, 0.1822], ["Al", "2i", 0.3173, 0.0799, 0.6822], ["Al", "2i", 0.3179, 0.579, 0.6813], ["O", "2i", 0.1093, 0.3299, 0.6803], ["O", "2i", 0.1165, 0.8329, 0.6678], ["O", "2i", 0.2577, 0.5078, 0.003], ["O", "2i", 0.2586, 0.9907, 0.0034], ["O", "2i", 0.433, 0.6613, 0.3453], ["O", "2i", 0.4389, 0.1643, 0.3518]], "relaxed_in": "r²SCAN", "starting_structure": "an ordered model of a disordered alloy, made by putting other elements into a structure from the Materials Project or the Crystallography Open Database and relaxing it with the learned potential PET-OMat"}, "ground_state": {"method": "r²SCAN", "program": "our DFT code", "energy_above_hull_meV_per_atom": 12, "magnetic_order": "none"}, "notes_on_the_results": {"notes": ["The rest of the states lies in shells that aren't named, such as most elements' outer s, or in no orbital, as between the atoms. At the conduction-band bottom it is so large that the named shells are a poor description."]}, "run_times": {"this_property": ["Our DFT code, r²SCAN single point with density of states (20 atoms, 5×5×5 k-mesh, 10×10×10 k-mesh for the density of states): 43 s on 16 vCPUs (Intel Xeon)."]}}